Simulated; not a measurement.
{"formula": "CsBC2F8", "space_group": "P2_1/m", "property": "relaxed structure and formation energy", "method": {"name": "r²SCAN", "program": "dft", "known_error": "On oxides and halides in our tests, it missed measured formation enthalpies by 0.07 eV per atom and volumes by 1% on average. Its competing phases and elements may have used any of our builds. Put on one zero, their energies agreed within 0.13 meV per atom in nine of ten, but about one magnetic run in fifty ended in another state."}, "notes": ["A learned potential took the relaxation's first steps, and DFT finished it. No distortion of lower symmetry was looked for, except any that an order of spins or orbitals brings, so the crystal may be unstable against one.", "The hull is built from a list of measured and predicted phases of these elements, in the same method. Most of those were relaxed by a learned potential and then loosely by DFT, which in a few left the potential's cell as it was.", "A label such as C1 counts that element's sites, in the structure's order.", "Our list of phases has no other structure of this formula, so none was compared.", "The gap of a halide in r²SCAN is typically 25 to 35% too narrow, by our tests."], "structure": {"cell": {"a": 5.966, "b": 7.516, "c": 8.189, "beta": 101.09}, "sites": [["Cs", "2e", 0.0113, 0.25, 0.2248], ["B", "2e", 0.6815, 0.25, 0.799], ["C", "2e", 0.422, 0.25, 0.8366], ["C", "2e", 0.6874, 0.25, 0.5975], ["F", "2e", 0.4253, 0.25, 1.0041], ["F", "2e", 0.4783, 0.25, 0.4949], ["F", "4f", 0.2018, 0.6061, 0.451], ["F", "4f", 0.2062, 0.5971, 0.1268], ["F", "4f", 0.2953, 0.1057, 0.7757]], "relaxed_in": "r²SCAN", "before_relaxation": {"source": "a measured one from the Crystallography Open Database", "space_group": "P2_1/m", "cell": {"a": 5.958, "b": 7.628, "c": 8.3, "beta": 100.5}, "sites": [["Cs", "2e", 0.0199, 0.25, 0.2224], ["B", "2e", 0.6832, 0.25, 0.7928], ["C", "2e", 0.4312, 0.25, 0.835], ["C", "2e", 0.6867, 0.25, 0.5966], ["F", "2e", 0.4277, 0.25, 0.9962], ["F", "2e", 0.4923, 0.25, 0.4913], ["F", "4f", 0.1942, 0.6114, 0.4489], ["F", "4f", 0.2055, 0.6024, 0.1334], ["F", "4f", 0.304, 0.1087, 0.7722]]}}, "values": {"formation_energy_eV_per_atom": -2.157, "energy_above_hull_meV_per_atom": 310, "cohesive_energy_eV_per_atom": 4.58, "band_gap_eV": 7.29, "gap_is_direct": false, "least_direct_gap_eV": 7.44, "density_g_per_cm3": 2.95, "volume_Å3_per_atom": 15.01, "magnetic_order": "none", "dimensions_of_bonding": 3, "is_polar": false, "nearest_neighbours_Å": {"C–F": 1.36, "B–F": 1.41, "Cs–F": 3.03}, "neighbours": {"Cs": "13 F at 3.03 to 3.61 Å [1 more F at 4.21 Å]", "B": "2 F at 1.41 Å (109° apart) and 2 C at 1.64 and 1.66 Å", "C1 and C2": "3 F at 1.36 to 1.37 Å and 1 B at 1.64 to 1.66 Å", "F1 and F3": "1 C at 1.37 Å and 2 Cs at 3.33 to 3.61 Å", "F2 and F5": "1 C at 1.36 Å and 1 Cs at 3.21 to 3.24 Å", "F4": "1 B at 1.41 Å and 2 Cs at 3.03 and 3.14 Å"}, "shortest_distances_of_other_pairs_Å": {"Cs–B": 3.66, "Cs–C": 3.91}, "lowest_mixture_of_other_formulas": [{"formula": "CsBF4", "space_group": "Pnma", "share_of_atoms": 0.5, "formation_energy_eV_per_atom": -3.261, "structure_is_from": "the Materials Project"}, {"formula": "CF4", "space_group": "C2/c", "share_of_atoms": 0.417, "formation_energy_eV_per_atom": -2.006, "structure_is_from": "the Materials Project"}, {"formula": "C", "share_of_atoms": 0.083}], "energy_above_that_mixture_meV_per_atom": 310}, "measured": ["Measured at an unlisted temperature: a = 5.958 Å, b = 7.628 Å, c = 8.300 Å and β = 100.50° (Brauer et al., Journal of Organometallic Chemistry 192, 305, 1980; COD 4031406). The relaxed volume is 2.9% smaller. In the measured cell, the relaxed fractional coordinates put every atom within 0.10 Å of its measured place. One C atom's nearest B in the measured crystal lies at 1.60 Å, and in the relaxed one those two lie 1.64 Å apart. Either the calculation or the measurement may be at fault, since published coordinates are often much less sure than the cell.", "Measured: volume 15.45 Å³/atom (diffraction)."], "notes_on_the_results": {"notes": ["The formation energy is relative to bcc Cs, α-rhombohedral B, graphite and F₂ molecules.", "The relaxed crystal is itself among the listed phases, one from the Materials Project, and the Materials Project or the COD lists a sample in its space group.", "No moments survive from a start with parallel spins.", "The band gap is indirect, from the zone-boundary point k = (0.5, 0, −0.5) to Γ. The least direct gap lies at Γ. Here k is in the reciprocal axes of the conventional cell."]}, "run_times": {"relaxation_and_ground_state": ["r²SCAN single point, 2 runs (24 atoms): 6 s (36 k-points, spin-polarised) and 11 s (120 k-points) on 16 vCPUs (AMD EPYC).", "r²SCAN relaxation (24 atoms, 36 k-points, 6 steps): 12 s on 16 vCPUs (AMD EPYC).", "r²SCAN single point with band energies (24 atoms, 30 k-points, bands at 87 k-points): 13 s on 16 vCPUs (AMD EPYC).", "r²SCAN single point with band energies (24 atoms, 30 k-points, bands at 10 k-points): 15 s on 4 vCPUs (AMD EPYC).", "Together these used 12 vCPU-minutes."]}}